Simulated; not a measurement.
{"formula": "NaTlReCl6", "space_group": "P-31c", "property": "relaxed structure and formation energy", "method": {"name": "r²SCAN+rVV10", "program": "our DFT code"}, "notes": ["A learned potential took the relaxation's first steps, and DFT finished it. No distortion of lower symmetry was looked for, except any that an order of spins or orbitals brings, so the crystal may be unstable against one.", "The values with spin–orbit coupling rest on a further run, with no atom moved and the spins started along c. All the others leave it out. In our tests on six compounds, our DFT code and VASP differed by 0.01 eV per atom on average in the coupling's effect on the formation energy.", "The hull is built from a list of measured and predicted phases of these elements, in the same method. Most of those were relaxed by a learned potential and then loosely by DFT, which in a few left the potential's cell as it was.", "In our tests the cohesive energies of 22 transition metals missed by 0.4 eV per atom on average, and a compound carries its elements' errors in proportion.", "Without spin–orbit coupling, which lowers free atoms of Tl, Pb, Bi and Po, the cohesive energy is too high.", "The formation energy is relative to bcc Na, hcp Tl, hcp Re and Cl₂ molecules.", "Our list of phases has no other structure of this formula, so none was compared.", "Its gap is called direct or indirect in the zone of the magnetic cell, which is twice as large as the crystal's primitive cell and folds its bands.", "Without a U, the gap in r²SCAN+rVV10 of a compound with moments on an open d shell can be several times too narrow.", "With spin–orbit coupling a gap in r²SCAN+rVV10 is usually too narrow, so it needn't be nearer the real one than the gap without.", "The magnetic orders were compared without spin–orbit coupling, which is strong on Re, and can change which is lowest.", "r²SCAN+rVV10 can choose the wrong magnetic order, or give one to a crystal that really has none."], "caution": "Some of these results are doubtful; see the notes after them.", "values": {"formation_energy_eV_per_atom": -1.265, "energy_above_hull_meV_per_atom": 64, "cohesive_energy_eV_per_atom": 3.42, "band_gap_eV": 1.83, "gap_is_direct": false, "least_direct_gap_eV": 1.9, "density_g_per_cm3": 4.05, "volume_Å3_per_atom": 28.54, "magnetic_order": "antiferromagnetic", "kind_of_order_is_decided_in_this_method": true, "net_moment_μB_per_formula_unit": 0.0, "formation_energy_with_spin_orbit_eV_per_atom": -1.238, "band_gap_with_spin_orbit_eV": 1.61, "dimensions_of_bonding": 3, "is_polar": false, "nearest_neighbours_Å": {"Re–Cl": 2.36, "Na–Cl": 2.76, "Tl–Cl": 3.12}, "neighbours": {"Na": "6 Cl at 2.76 Å [NaCl₆ octahedron, angles 73 to 97°]", "Tl": "6 Cl at 3.12 Å [TlCl₆ octahedron]", "Re": "6 Cl at 2.36 Å [ReCl₆ octahedron, angles 88 to 94°]", "Cl": "1 Re at 2.36 Å, 1 Na at 2.76 Å and 1 Tl at 3.12 Å"}, "shortest_distances_of_other_pairs_Å": {"Na–Re": 3.94}, "lowest_mixture_of_other_formulas": [{"formula": "Na2ReCl6", "space_group": "P2_1/c", "share_of_atoms": 0.5, "formation_energy_eV_per_atom": -1.499, "structure_is_from": "Alexandria"}, {"formula": "Tl2ReCl6", "space_group": "Fm-3m", "share_of_atoms": 0.5, "formation_energy_eV_per_atom": -1.159, "structure_is_from": "Alexandria"}], "energy_above_that_mixture_meV_per_atom": 64}, "structure": {"cell": {"a": 6.817, "c": 12.764}, "sites": [["Na", "2c", "1/3", "2/3", 0.25], ["Tl", "2b", 0, 0, 0], ["Re", "2d", "2/3", "1/3", 0.25], ["Cl", "12i", 0.044, 0.3927, 0.6421]], "relaxed_in": "r²SCAN+rVV10", "before_relaxation": {"source": "a calculated one from the Alexandria database", "space_group": "P-31c", "cell": {"a": 6.963, "c": 13.274}, "sites": [["Na", "2c", "1/3", "2/3", 0.25], ["Tl", "2b", 0, 0, 0], ["Re", "2d", "2/3", "1/3", 0.25], ["Cl", "12i", 0.0488, 0.3949, 0.6459]]}}, "notes_on_the_results": {"notes": ["Through its 6 Cl, Na shares edges with 3 Re, and corners with 6 Tl. Through its 6 Cl, Tl shares corners with 6 Na and 6 Re. Through its 6 Cl, Re shares edges with 3 Na, and corners with 6 Tl.", "Its band edges weren't searched for again with spin–orbit coupling, so its gap with that may be too wide."], "on_the_method": {"known_error": "On compounds with a large volume per atom in our tests, it missed measured formation enthalpies by 0.06 eV per atom and volumes by 1.7% on average. Its competing phases and elements may have used any of our builds. Put on one zero, their energies agreed within 0.13 meV per atom in nine of ten, but about one magnetic run in fifty ended in another state."}}, "run_times": {"relaxation_and_ground_state": ["The learned potential PET-MAD, first guess at the structure, which DFT may not use (18 atoms): 12 s on 4 vCPUs (AMD EPYC).", "Our DFT code, r²SCAN+rVV10 single point, 5 runs (18 atoms): from 9 s (18 k-points, light settings) to 20 s (32 k-points, spin-polarised) on 4 vCPUs (Intel Xeon), summing to 75 s.", "Our DFT code, r²SCAN+rVV10 single point, 4 runs (36 atoms, spin-polarised, light settings): from 7 s (9 k-points) to 26 s (16 k-points) on 16 vCPUs, summing to 60 s.", "Our DFT code, r²SCAN+rVV10 relaxation, 4 runs (spin-polarised): from 8 s (18 atoms, 108 k-points, 2 steps) to 1.8 min (36 atoms, 54 k-points, 3 steps) on 16 vCPUs, summing to 2.8 min.", "Our DFT code, r²SCAN+rVV10 single point with band energies, 4 runs (36 atoms, spin-polarised): from 36 s (12 k-points, bands at 15 k-points) to 3.0 min (54 k-points, bands at 58 k-points) on 16 vCPUs (Intel Xeon), summing to 7.4 min.", "Our DFT code, r²SCAN+rVV10+SOC single point with band energies (36 atoms, 12 k-points, bands at 15 k-points): 2.7 min on 16 vCPUs (Intel Xeon).", "Together these used 3.8 vCPU-hours."]}}